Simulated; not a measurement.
{"formula": "TiNbGe", "space_group": "P-62m", "property": "Bader charges", "method": {"name": "r²SCAN, with Bader's analysis of the density", "program": "our DFT code", "known_error": "In our tests on over 100 crystals, our DFT code's and VASP's mean charges of an element differed by 0.01 e in the median, and by about 0.3 e at most, in perchlorates, where our DFT code's match a calculation with all the electrons."}, "notes": ["Sites are numbered by element in the order of the structure's list, and are given only where an element's atoms differ by 0.05 e or more.", "A Bader charge is not an oxidation state: in a salt it's usually smaller, and in an alloy it also counts how the atoms share the space.", "Our own script averages the atoms' charges, and gives any maximum of the density on a bond between two like atoms of a non-metal or metalloid to those atoms.", "Electrons between the atoms, as in an electride, count as an atom's unless the density has a maximum there."], "values": {"mean_charges_e": {"Ti": 1.15, "Nb": 0.54, "Ge": -1.69}, "charges_of_unlike_sites_e": {"Ge1": -1.84, "Ge2": -1.62}, "mean_basin_volumes_Å3": {"Ti": 11.0, "Nb": 17.6, "Ge": 20.8}}, "structure": {"cell": {"a": 6.889, "c": 3.603}, "sites": [["Ti", "3f", 0.2548, 0, 0], ["Nb", "3g", 0.5846, 0, 0.5], ["Ge", "1b", 0, 0, 0.5], ["Ge", "2c", "1/3", "2/3", 0]], "relaxed_in": "r²SCAN", "starting_structure": "a calculated one from the Open Quantum Materials Database"}, "ground_state": {"method": "r²SCAN", "program": "our DFT code", "energy_above_hull_meV_per_atom": 0, "magnetic_order": "none"}, "run_times": {"this_property": ["Our DFT code, r²SCAN single point with Bader charges (9 atoms, 686 k-points): 34 s on 4 vCPUs (AMD EPYC)."]}}